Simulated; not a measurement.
{"formula": "Cr2MnSnN", "space_group": "P4/mmm", "property": "magnetic ground state among collinear orders", "method": {"name": "r²SCAN", "program": "dft", "known_error": "On metals of V to Ni other than oxides and halides in our tests, it told rightly whether a magnet has a net moment or is an antiferromagnet in 82 of 96, made strong magnets' net moments 14% too large on average, and gave moments to 13 of 22 that have no magnetic order. Its competing phases and elements may have used any of our builds. Put on one zero, their energies agreed within 0.13 meV per atom in nine of ten, but about one magnetic run in fifty ended in another state."}, "notes": ["The moments are spins alone, and a site's is that within a sphere whose radius is about 0.4 of its atom's shortest bond.", "The values with spin–orbit coupling rest on a further run, with no atom moved and the spins started along c. All the others leave it out.", "Plain r²SCAN's moments in the antiferromagnetic metals that we tested were about right where the measured ones are large, but 1 to 2 μB too high where those are about 2 μB or less. Plain r²SCAN also gives moments, small or large, to many metals that have no magnetic order.", "r²SCAN's large moments on Cr made several metals' volumes over 5% too large in our tests.", "r²SCAN puts the magnetic metals Cr, Fe and Co too low in energy beside many of their compounds, so this crystal's energy above the hull may be too high."], "caution": "Some of these results are doubtful; see the notes after them.", "structure": {"cell": {"a": 4.135, "c": 4.065}, "sites": [["Cr", "2e", 0, 0.5, 0.5], ["Mn", "1a", 0, 0, 0], ["Sn", "1c", 0.5, 0.5, 0], ["N", "1b", 0, 0, 0.5]], "relaxed_in": "r²SCAN", "starting_structure": "a calculated one from the Alexandria database"}, "values": {"magnetic_order": "antiferromagnetic", "kind_of_order_is_decided_in_this_method": true, "net_moment_μB_per_formula_unit": 0.0, "site_moments_μB": {"Cr": [2.68, -2.68, 2.63, -2.63], "Mn": [3.35, -3.35], "Sn": [0.04, -0.04]}, "with_spin_orbit": {"sizes_of_spin_moments_μB": {"Cr": 2.66, "Mn": 3.35}}, "without_it_on_the_same_k_points": {"sizes_of_spin_moments_μB": {"Cr": 2.66, "Mn": 3.35}}, "list_of_orders": [{"order": "the ground state's order (spins opposed in 3/4 of the Cr–Mn pairs at 2.90 Å, none of the Mn–Mn pairs at 4.07 Å and half of the bridged Cr–Cr pairs at 4.14 Å)", "energy_meV_per_magnetic_atom": -179}, {"order": "spins opposed in half of the Cr–Mn pairs at 2.90 Å, none of the Mn–Mn pairs at 4.07 Å and none of the bridged Cr–Cr pairs at 4.14 Å", "energy_meV_per_magnetic_atom": -168}, {"order": "Cr opposed to Mn (spins opposed in all of the Cr–Mn pairs at 2.90 Å, none of the Mn–Mn pairs at 4.07 Å and none of the bridged Cr–Cr pairs at 4.14 Å)", "energy_meV_per_magnetic_atom": -167}, {"order": "spins opposed in half of the Cr–Mn pairs at 2.90 Å, all of the Mn–Mn pairs at 4.07 Å and all of the bridged Cr–Cr pairs at 4.14 Å", "energy_meV_per_magnetic_atom": -147}, {"order": "parallel spins", "energy_meV_per_magnetic_atom": 0}]}, "ground_state": {"method": "r²SCAN", "program": "dft", "energy_above_hull_meV_per_atom": 84}, "notes_on_the_results": {"notes": ["By their coarse meshes of k-points, the list's energies can be several meV off.", "Spins are opposed in 3/4 of the Cr–Mn pairs at 2.90 Å and in half of the Cr–Cr pairs at 2.92 Å. The spins form (210) layers 0.9 Å apart, two up and two down. The pairs that N bridges at over 140° are Mn–N–Mn at 4.07 Å (180°), all parallel; and Cr–N–Cr at 4.14 Å (180°), half opposed.", "This is the lowest state found from 23 collinear starts. The list's distances and energies, per Cr or Mn atom, are from rougher runs with fewer k-points, on one structure close to the final one. With the two compared states relaxed and with the full k-points, this state lies 172 meV per Cr or Mn atom below parallel spins. The list leaves out further states, from −118 up.", "In its magnetic order, a distortion strains the crystal by up to 0.5% and shifts atoms by up to 0.10 Å, which is averaged out in the structure that is given. Before that averaging, half of Cr has 2 N at 2.04 and 2.07 Å and half has 2 N at 2.08 Å."]}}